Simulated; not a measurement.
{"formula": "Cu3PS4", "space_group": "Pmn2_1", "property": "point defect", "of": {"defect": "interstitial Cu"}, "method": {"name": "DD-RSH-CAM supercell at one k-point, with the atoms held where r²SCAN left them after a search in PBEsol, and corrected for its size", "program": "VASP 6.6.1, with our DFT code for the band gap and the permittivities, and pydefect 0.10.1 for the correction", "known_error": "This sort of defect wasn't checked systematically, but donors' levels deeper than 0.1 eV were 0.4 eV from measured ones on average, and anion vacancies' 0.2 eV."}, "notes": ["Charges from +3 to −1 were calculated, in a supercell of 64 atoms whose images lie 11.3 Å apart. There, at one mean-value k-point, away from Γ, VASP relaxed nine defect structures with PBEsol, and then, with r²SCAN, the best at each charge that the defect held. A relaxation stops, often at its first step in the second functional, once it is predicted to gain under 4 meV more in the first or 8 meV in the second, and that gain is counted. One that runs out of steps may have up to 50 meV left. The size correction (after Kumagai and Oba) uses a static permittivity of 9.6 to 10.2 by axis.", "Where Cu has a partly filled d or f shell, its levels are less sure, since its structures and spins are r²SCAN's, and a hybrid too can misplace such a shell.", "Only its likeliest places were calculated, so a lower one may have been missed. Only the nearest neighbours are listed, so longer bonds may be left out.", "The remaining notes are on the crystal's structure and ground state.", "r²SCAN puts Cu's and Ag's filled d levels too high, so such a compound's gap is typically 0.6 to 1.1 eV too narrow, and can close."], "caution": "Some of these results are doubtful; see the notes after them.", "values": {"host_band_gap_eV": 2.59, "stable_charges": [1, -1], "transition_levels": [{"charges": "+1/-1", "above_valence_band_eV": 2.02, "below_conduction_band_eV": 0.56}]}, "structure": {"cell": {"a": 7.22, "b": 6.291, "c": 6.038}, "sites": [["Cu", "2a", 0, 0.1514, 0], ["Cu", "4b", 0.2471, 0.3248, 0.4924], ["P", "2a", 0, 0.8256, 0.5027], ["S", "2a", 0, 0.1355, 0.6231], ["S", "2a", 0, 0.8213, 0.158], ["S", "4b", 0.2372, 0.668, 0.6183]], "relaxed_in": "r²SCAN", "starting_structure": "a measured one from the Crystallography Open Database"}, "ground_state": {"method": "r²SCAN", "program": "our DFT code", "energy_above_hull_meV_per_atom": 0, "magnetic_order": "none"}, "notes_on_the_results": {"notes": ["VASP then ran DD-RSH-CAM on three of the defect's structures and on the perfect cell, with the atoms held. Those are the states that were stable in r²SCAN or might become so, and the hybrid hasn't tested any other charge. The valence-band top is the perfect cell's highest level, moved by r²SCAN's step from its k-point to the true top, and the gap of 2.6 eV is DD-RSH-CAM's by our DFT code. DD-RSH-CAM's share of exact exchange falls from 100% at short range to 12% at long range, which is the inverse of the crystal's electronic permittivity, and is half way between at 0.4 Å. In our tests DD-RSH-CAM gives Cu₂O its measured gap, but makes those of CuCl, CuBr and CuI 0.5 to 0.8 eV too wide.", "As the Fermi level rises through the gap, the defect's charge goes from +1 to −1. (+1/−1) lies 2.02 eV above the valence-band top and 0.56 eV below the conduction-band bottom. It takes more than one electron at once (negative U), and there the charge 0 lies 0.40 eV higher.", "Counting from the valence-band top, the study from r²SCAN's energies, in HSE06's gap of 2.2 eV, has (+1/−1) at 1.49 eV. That puts (+1/−1) 0.75 eV below HSE06's conduction-band bottom.", "At a charge of +1, it has 5 S at 2.40 to 2.88 Å, 5 Cu at 2.46 to 2.69 Å and 1 P at 2.92 Å. At a charge of −1, it has 3 S at 2.21 to 2.48 Å, 1 P at 2.45 Å and 3 Cu at 2.53 to 2.62 Å, and one S atom has moved 1.0 Å off its site.", "At a charge of −1, DD-RSH-CAM leaves a force of 0.9 eV/Å, net of any in the perfect cell, on an atom, so that state might gain up to some tenths of an eV by relaxing."]}, "run_times": {"this_property": ["Our DFT code, r²SCAN DFPT permittivity and Born charges with their ground state (16 atoms, 96 k-points, further k-points of its own for the field's response): 66 s on 16 vCPUs (AMD EPYC).", "Our DFT code, RPA@r²SCAN dielectric matrix at one q-point with its ground state (16 atoms, 2 k-points, 1,144 empty bands, 150 eV screening cutoff): 22 s on 16 vCPUs (AMD EPYC).", "Our DFT code, DD-RSH-CAM single point (16 atoms, 54 k-points): 76 s on 16 vCPUs (AMD EPYC).", "Our DFT code, DD-RSH-CAM's screened stand-in single point with band energies (16 atoms, 54 k-points, bands at 3 k-points): 1.9 min on 16 vCPUs (AMD EPYC).", "Our DFT code, r²SCAN single point (16 atoms, 36 k-points): 8 s on 4 vCPUs (AMD EPYC).", "Our DFT code, HSE06 single point with band energies (16 atoms, 54 k-points, bands at 3 k-points): 85 s on 16 vCPUs (AMD EPYC).", "Our DFT code, r²SCAN single point with band energies (16 atoms, 64 k-points, bands at 4 k-points): 13 s on 4 vCPUs (AMD EPYC).", "Our DFT code, r²SCAN DFPT Γ-point phonons, permittivity and Born charges with their ground state (16 atoms, 96 k-points, further k-points of its own for the field's response): 80 s on 16 vCPUs (AMD EPYC).", "pydefect, finite-size charge corrections, 17 runs: 2 to 3 s each on 4 vCPUs, summing to 41 s.", "Its runs, timed or not, include those on the perfect crystal, and the semilocal search for the defect's structures."]}}